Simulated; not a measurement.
{"formula": "TlMnRuO6", "space_group": "P312", "property": "effective masses", "method": {"name": "r²SCAN without spin–orbit coupling or phonons, as the bare bands' conductivity masses, averaged over each edge's carriers at 300 K", "program": "The DFT code and BoltzTraP2 26.3.1", "known_error": "We have no test on magnets or on bands as narrow as its holes', whose masses depend strongly on the functional, and whose real carriers often hop as small polarons."}, "notes": ["A carrier's mass is the harmonic mean over directions.", "The distance to the next band is the least at one k-point, among the states within 0.1 eV of the edge.", "The masses are averaged over magnetic domains.", "Spin–orbit coupling on its heavy atoms can change the masses markedly.", "The moments are held in their order, which a real crystal may have lost at 300 K. Another order, even of nearly the same energy, can halve or double a heavy mass.", "The remaining notes are on the crystal's structure and ground state.", "The magnetic orders were compared without spin–orbit coupling, which is strong on Ru, and can change which is lowest.", "r²SCAN can choose the wrong magnetic order, or give one to a crystal that really has none."], "caution": "Some of these results are doubtful; see the notes after them.", "values": {"electron_mass_mₑ": 1.3, "electron_masses_by_direction_mₑ": {"in the ab plane": 1.2, "along c": 1.4}, "electron_density_of_states_mass_mₑ": 2.3, "effective_density_of_conduction_states_at_300_K_per_cm3": 8.8e+19, "distance_to_the_next_conduction_band_of_its_spin_eV": 0.35, "hole_mass_mₑ": 4.3, "hole_masses_by_direction_mₑ": {"in the ab plane": 3.7, "along c": 6.1}, "hole_density_of_states_mass_mₑ": 8.5, "effective_density_of_valence_states_at_300_K_per_cm3": 6.3e+20, "distance_to_the_next_valence_band_of_its_spin_eV": 0.1}, "structure": {"cell": {"a": 5.04, "c": 4.729}, "sites": [["Tl", "1a", 0, 0, 0], ["Mn", "1d", "1/3", "2/3", 0.5], ["Ru", "1f", "2/3", "1/3", 0.5], ["O", "6l", 0.0074, 0.3721, 0.2786]], "relaxed_in": "r²SCAN", "starting_structure": "a calculated one from the Alexandria database"}, "ground_state": {"method": "r²SCAN", "program": "dft", "energy_above_hull_meV_per_atom": 0, "magnetic_order": "antiferromagnetic"}, "notes_on_the_results": {"notes": ["The gap of these bands, 0.85 eV, is well under HSE06's, 2.00, but HSE06 can overstate the gaps of such compounds, so either may be the nearer.", "The magnetic cell is twice as large as the crystal's primitive cell. That folds the bands, so the next band can be the same one, brought from another wavevector.", "The remaining notes are on the crystal's structure and ground state.", "In its magnetic order, a distortion shifts atoms by up to 0.01 Å, which is averaged out in the structure that is given.", "Without a U, the gap in r²SCAN of a compound with moments on an open d shell can be several times too narrow."]}, "run_times": {"this_property": ["r²SCAN single point with band energies, 5 runs (18 atoms, 180 k-points, spin-polarised): from 35 s (bands at 78 k-points) to 2.0 min (bands at 320 k-points) on 16 vCPUs (Intel Xeon), summing to 7.8 min.", "BoltzTraP2, band interpolation and Boltzmann transport (18 atoms, 10 bands, 595 irreducible k-points): 8 s on 4 vCPUs (AMD EPYC).", "Together these used 2.1 vCPU-hours."]}}